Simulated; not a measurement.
{"formula": "YPdPtAl", "space_group": "P-3m1", "property": "plasma frequency and Fermi velocity", "method": {"name": "r²SCAN", "program": "The DFT code and BoltzTraP2 26.3.1", "known_error": "In our tests on 28 metals, its plasma frequencies missed the measured ones by 13% in the median and were mostly too high, most of all in the magnets Fe and FeSn, at 1.7 and 2.6 times the measured."}, "notes": ["BoltzTraP2 interpolated the bands from 436 irreducible k-points. The sums over the Fermi surface are at 300 K, without spin–orbit coupling. The plasma frequency is Drude's, unscreened. All electrons are taken to have one mean free path λ, which isn't calculated. Correlations that make electrons heavier are left out."], "values": {"plasma_frequency_eV": 4.74, "rms_fermi_velocity_1e5_m_per_s": 5.59, "resistivity_times_mean_free_path_1e-16_ohm_m2": 13.5, "lowest_plasma_frequency_eV": 3.59, "highest_plasma_frequency_eV": 5.21, "resistivity_times_mean_free_path_along_best_axis_1e-16_ohm_m2": 11.6, "resistivity_times_mean_free_path_along_worst_axis_1e-16_ohm_m2": 20.1}, "structure": {"cell": {"a": 4.326, "c": 9.221}, "sites": [["Y", "2d", "1/3", "2/3", 0.2471], ["Pd", "2d", "1/3", "2/3", 0.5769], ["Pt", "2d", "1/3", "2/3", 0.9177], ["Al", "1a", 0, 0, 0], ["Al", "1b", 0, 0, 0.5]], "relaxed_in": "r²SCAN", "starting_structure": "a calculated one from the Open Quantum Materials Database"}, "ground_state": {"method": "r²SCAN", "program": "dft", "energy_above_hull_meV_per_atom": 26, "magnetic_order": "none"}, "notes_on_the_results": {"notes": ["The plasma frequency is 5.21 eV in the ab plane and 3.59 along c, with a root mean square of 4.74. On their own k-mesh, these sums have 0.51 states per eV and atom at the Fermi level.", "The resistivity times λ is 11.6 × 10⁻¹⁶ Ω m² in the ab plane and 20.1 along c, with a harmonic mean of 13.5."]}, "run_times": {"this_property": ["r²SCAN single point with band energies (8 atoms, 405 k-points, bands at 68 k-points): 14 s on 4 vCPUs (AMD EPYC).", "r²SCAN single point with band energies, 4 runs (8 atoms, 405 k-points): from 7 s (bands at 165 k-points) to 11 s (bands at 320 k-points) on 16 vCPUs (AMD EPYC), summing to 38 s.", "BoltzTraP2, band interpolation and Boltzmann transport, 3 runs (8 atoms, 5 bands): from 9 s (436 irreducible k-points) to 11 s (68 irreducible k-points) on 4 vCPUs (AMD EPYC), summing to 30 s.", "Together these used 13 vCPU-minutes."]}}